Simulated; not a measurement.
{"material": "amorphous Si₆₈Ge₃₂ oxide", "family": "silicate glasses and oxynitrides", "design": {"base": "Si", "second": "Ge", "second_percent": 32, "third": null, "third_percent": 0, "fourth": null, "fourth_percent": 0, "nitrogen": 0}, "nominal_atomic_percent": {"Ge": 10.67, "O": 66.67, "Si": 22.67}, "method": "One cell of this glass, which learned potentials quenched from the melt and DFT then relaxed. One cell's values scatter about the glass's. Springs kept the hot anions from pairing. So fast a quench leaves more disorder than a real glass has, and the composition may really crystallise or unmix. VASP then calculated the cells in r²SCAN+rVV10 at one k-point, without spin. A cell counts as relaxed if no force is over 0.15 eV/Å. A learned potential proposes how the ions follow a strain or a field, and directions in which it slides are pinned. That can leave one cell's modulus a fifth too high. The moduli are Voigt's averages, an upper bound. Neighbours are counted within 1.32 times the cation's usual distance to its three nearest anions, and their means are over the cations. The mean bond length averages each kind of bond's median. The formation energy is from the elements' crystals and molecules, whose runs had their own cutoff and k-meshes, with no correction. The electrons' responses are plain r²SCAN's. The spectrum is of independent electrons on a finer mesh, with the empty bands raised by HSE06's shift. Tauc's line is fitted where α is 30,000 to 200,000 per cm, and no gap is given where it ends well below the cells' lowest transitions. The index is at 633 nm, from ε∞ in a finite field, with that spectrum's dispersion.", "check_against_measurements": {"summary": "Against measurements on dense films and bulk glasses of oxides and oxynitrides, this method's mean error, and its root-mean-square error in a change, were: density 1% low and 5% (45 cases); Young's modulus 18% low and 21% (29 cases); index 1% high and 3% (34 cases); dielectric constant κ 3% low and 37% (76 cases); Tauc gap 13% low and 23% (31 cases, and 1 with no value). Over amorphous materials of all sorts, they were 1% high and 2% for 50 bond lengths, and 1% high and 13% for 53 coordination numbers. No formation energy or thermal conductivity was compared.", "properties": {"density": {"bar": "met", "least_change_taken_as_resolved": "12%"}, "Young's modulus": {"bar": "missed, with an error in a change of 21% (23% among films), against a bar of 11% and 64% for predicting no change", "least_change_taken_as_resolved": "26%"}, "refractive index": {"bar": "missed, with an error in a change of 4.1% among films, against a bar of 3.5% and 19% for predicting no change", "least_change_taken_as_resolved": "7%"}, "dielectric constant κ": {"bar": "missed, with an error in a change of 37% (45% among films), against a bar of 15% and 90% for predicting no change", "least_change_taken_as_resolved": "45%"}, "Tauc gap": {"bar": "missed, with an error in a change of 23%, against a bar of 9% and 39% for predicting no change", "least_change_taken_as_resolved": "26%"}, "mean bond length": {"bar": "missed, with an error in a change of 2.7% among films, against a bar of 2% and 22% for predicting no change", "least_change_taken_as_resolved": "4%"}, "mean coordination number": {"bar": "missed, with an error in a change of 13% (15% among films), against a bar of 10% and 69% for predicting no change", "least_change_taken_as_resolved": "17%"}}}, "atoms_in_the_cell": {"Ge": 11, "O": 68, "Si": 23}, "density_g_per_cm3": 2.837, "youngs_modulus_gpa": 63.567, "mean_coordination": 4.0, "mean_bond_length_angstrom": 1.661, "formation_energy_ev_per_atom": -2.581, "bulk_modulus_gpa": 32.596, "shear_modulus_gpa": 27.05, "failures": [], "structure_from_the_learned_potential": {"cubic_cell_side_angstrom": 11.482, "positions_angstrom": {"Ge": [[3.8, 0.69, 6.275], [3.574, 1.611, 1.355], [5.673, 1.192, 8.752], [6.688, 8.907, 7.318], [4.768, 2.719, 3.973], [1.33, 11.16, 0.354], [1.378, 2.743, 6.435], [0.958, 7.206, 10.275], [6.041, 11.379, 0.363], [2.126, 5.092, 8.387], [9.945, 1.52, 7.47]], "O": [[10.245, 7.273, 1.986], [9.806, 1.184, 9.197], [4.776, 6.542, 5.994], [9.192, 5.516, 6.342], [6.827, 10.268, 6.136], [7.943, 3.975, 4.704], [1.467, 7.668, 2.784], [2.927, 10.852, 5.498], [4.588, 0.193, 7.779], [10.547, 3.87, 4.827], [8.792, 2.064, 3.171], [5.582, 6.023, 3.592], [1.497, 8.422, 9.174], [5.149, 2.818, 9.091], [7.604, 9.993, 8.412], [1.343, 4.412, 6.984], [10.858, 7.542, 10.864], [7.857, 7.209, 3.035], [3.55, 2.709, 2.702], [2.954, 6.127, 4.202], [4.955, 0.584, 1.531], [7.09, 1.108, 7.729], [2.747, 3.768, 9.299], [10.092, 0.245, 1.94], [11.324, 2.585, 2.628], [10.262, 7.793, 6.868], [0.816, 9.632, 1.081], [4.854, 1.317, 5.016], [4.461, 4.107, 4.979], [4.589, 4.712, 10.933], [8.225, 4.284, 1.982], [0.059, 0.686, 11.177], [6.262, 5.917, 1.12], [11.24, 10.425, 9.268], [2.196, 10.695, 10.365], [3.324, 6.343, 8.143], [5.646, 8.232, 2.118], [8.285, 4.405, 10.685], [2.862, 8.343, 6.426], [1.876, 10.478, 7.728], [2.149, 0.63, 1.527], [0.862, 5.728, 9.395], [10.339, 5.12, 0.578], [6.494, 6.181, 9.933], [8.527, 6.889, 11.396], [8.866, 9.433, 2.022], [9.197, 0.111, 6.717], [4.575, 7.372, 11.297], [5.101, 8.385, 7.809], [0.147, 1.664, 7.051], [0.827, 5.006, 3.206], [9.583, 2.537, 0.669], [2.866, 2.015, 6.908], [0.585, 9.385, 5.668], [7.525, 0.023, 1.238], [6.244, 2.872, 3.064], [9.915, 8.431, 4.314], [3.308, 9.079, 1.401], [8.913, 6.338, 8.81], [9.167, 2.984, 6.933], [9.377, 10.709, 11.096], [1.866, 7.212, 0.276], [1.414, 2.836, 4.697], [0.467, 6.851, 5.026], [3.606, 2.3, 11.243], [7.603, 7.515, 6.851], [6.195, 0.666, 10.312], [5.499, 9.776, 11.472]], "Si": [[11.04, 8.127, 5.462], [9.084, 4.073, 0.591], [6.388, 6.836, 2.464], [3.995, 7.406, 7.107], [7.708, 11.167, 7.223], [8.977, 10.801, 1.191], [4.059, 3.404, 10.153], [8.077, 5.946, 10.139], [7.775, 3.321, 3.23], [9.213, 4.054, 5.711], [9.2, 8.117, 2.892], [1.84, 8.39, 1.398], [4.75, 8.63, 0.83], [5.466, 6.032, 11.19], [4.434, 5.698, 4.665], [0.291, 3.599, 3.805], [1.422, 6.402, 3.794], [9.007, 6.813, 7.253], [9.99, 1.843, 2.097], [10.436, 0.036, 10.164], [1.325, 10.027, 9.158], [10.038, 6.722, 0.493], [2.044, 9.735, 6.301]]}}, "structure_relaxed_by_dft": {"cubic_cell_side_angstrom": 11.403, "positions_angstrom": {"Ge": [[3.821, 0.646, 6.222], [3.532, 1.596, 1.372], [5.649, 1.209, 8.689], [6.624, 8.875, 7.296], [4.759, 2.694, 3.957], [1.297, 11.095, 0.368], [1.398, 2.702, 6.376], [0.935, 7.179, 10.205], [6.015, 11.329, 0.366], [2.072, 5.045, 8.334], [9.876, 1.522, 7.405]], "O": [[10.186, 7.176, 1.989], [9.701, 1.178, 9.124], [4.776, 6.491, 6.009], [9.166, 5.531, 6.265], [6.756, 10.202, 6.073], [7.889, 3.969, 4.666], [1.487, 7.641, 2.814], [2.955, 10.741, 5.416], [4.593, 0.149, 7.74], [10.495, 3.834, 4.773], [8.751, 2.04, 3.153], [5.522, 5.97, 3.575], [1.536, 8.384, 9.126], [5.071, 2.824, 8.999], [7.547, 9.981, 8.361], [1.345, 4.386, 6.892], [10.755, 7.543, 10.784], [7.793, 7.125, 3.023], [3.521, 2.721, 2.7], [2.933, 6.059, 4.245], [4.919, 0.574, 1.551], [7.048, 1.158, 7.633], [2.627, 3.694, 9.254], [10.058, 0.207, 1.935], [11.274, 2.567, 2.564], [10.207, 7.79, 6.871], [0.765, 9.558, 1.068], [4.883, 1.271, 4.966], [4.467, 4.053, 5.01], [4.475, 4.679, 10.852], [8.209, 4.267, 1.957], [0.046, 0.712, 11.094], [6.178, 5.853, 1.102], [11.185, 10.372, 9.183], [2.206, 10.666, 10.312], [3.31, 6.274, 8.152], [5.599, 8.182, 2.088], [8.199, 4.344, 10.589], [2.828, 8.248, 6.405], [1.91, 10.432, 7.659], [2.104, 0.622, 1.572], [0.791, 5.714, 9.301], [10.29, 5.069, 0.502], [6.411, 6.124, 9.842], [8.439, 6.826, 11.329], [8.8, 9.328, 1.998], [9.139, 0.122, 6.619], [4.507, 7.338, 11.195], [5.05, 8.345, 7.821], [0.167, 1.632, 7.007], [0.841, 4.977, 3.159], [9.506, 2.478, 0.636], [2.891, 1.981, 6.852], [0.589, 9.34, 5.608], [7.493, 0.036, 1.256], [6.207, 2.869, 3.006], [9.828, 8.365, 4.307], [3.265, 9.055, 1.366], [8.858, 6.283, 8.757], [9.12, 3.006, 6.894], [9.313, 10.608, 11.01], [1.812, 7.13, 0.31], [1.437, 2.784, 4.636], [0.448, 6.787, 5.023], [3.567, 2.228, 11.156], [7.544, 7.487, 6.827], [6.208, 0.735, 10.259], [5.468, 9.734, 11.359]], "Si": [[10.963, 8.082, 5.447], [9.033, 4.021, 0.551], [6.323, 6.776, 2.442], [3.969, 7.343, 7.114], [7.646, 11.123, 7.136], [8.927, 10.701, 1.186], [3.97, 3.359, 10.076], [7.991, 5.89, 10.061], [7.74, 3.304, 3.196], [9.169, 4.059, 5.659], [9.136, 8.028, 2.884], [1.809, 8.34, 1.406], [4.707, 8.596, 0.801], [5.376, 5.982, 11.096], [4.42, 5.641, 4.689], [0.318, 3.564, 3.754], [1.42, 6.357, 3.798], [8.955, 6.794, 7.217], [9.938, 1.807, 2.07], [10.354, 0.04, 10.081], [1.356, 9.992, 9.093], [9.964, 6.67, 0.477], [2.051, 9.661, 6.242]]}}, "run_times": ["melt and quench on the learned potential PET-MAD-S 1.6 (with VASP's single points, to correct its pressure), 5 runs (102 atoms): 5,595 to 11,861 s each on 4 vCPUs (AMD EPYC).", "r²SCAN+rVV10 relaxation in VASP, 6 runs (99 to 102 atoms): 552 to 1,720 s each on 16 vCPUs (AMD EPYC, Intel Xeon).", "r²SCAN response to a field in VASP, 4 runs (99 to 102 atoms): 1,088 to 2,840 s each on 16 vCPUs (AMD EPYC, Intel Xeon).", "r²SCAN response to a field in VASP (again, by damped steps, as the Born charges had missed their sum rule), 3 runs (99 to 102 atoms): 1,404 to 6,089 s each on 16 vCPUs (AMD EPYC, Intel Xeon).", "r²SCAN+rVV10 force constants in VASP, 4 runs (99 to 102 atoms): 1,093 to 2,295 s each on 16 vCPUs (AMD EPYC, Intel Xeon).", "r²SCAN+rVV10 elastic constants in VASP, 6 runs (99 to 102 atoms): 1,538 to 4,290 s each on 16 vCPUs (AMD EPYC, Intel Xeon).", "HSE06 levels in VASP, 4 runs (99 to 102 atoms): 251 to 261 s each on 16 vCPUs (AMD EPYC).", "r²SCAN optical spectrum in VASP, 4 runs (99 to 102 atoms): 524 to 678 s each on 16 vCPUs (AMD EPYC, Intel Xeon).", "melt and quench on the learned potential PET-MAD-S 1.6 (99 atoms): 3,506 s on 4 vCPUs (Intel Xeon)."]}